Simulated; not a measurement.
{"formula": "Rb4NpPu3O12", "space_group": "Immm", "property": "effective masses", "method": {"name": "r²SCAN without spin–orbit coupling or phonons, as the bare bands' conductivity masses, averaged over each edge's carriers at 300 K", "program": "The DFT code and BoltzTraP2 26.3.1"}, "notes": ["A carrier's mass is the harmonic mean over directions.", "The distance to the next band is the least at one k-point, among the states within 0.1 eV of the edge.", "The moments are held in their order, which a real crystal may have lost at 300 K. Another order, even of nearly the same energy, can halve or double a heavy mass.", "Values are capped at 50 mₑ. A heavier mass is only rough, and the interpolation's noise can make it far too light.", "The calculated cell is nearly 8 copies of a smaller one. That folds the bands, so the next band can be the same one, brought from another wavevector.", "In reality an actinide's 5f bands are much changed by spin–orbit coupling and by correlation, which are left out, so the figures for any edge that is made of them are only a rough guide.", "The remaining notes are on the crystal's structure and ground state.", "A partly filled 5f shell has several states in r²SCAN, and a calculation can end in one that is up to 0.1 eV per atom above the lowest, with another gap and another ranking of the magnetic orders. An order of the 5f electrons can distort a crystal far more here than it really does: in our tests it strained a cubic one by 3.5%.", "The ground state's moments on neptunium and plutonium are the spins alone, without the orbital moments that spin–orbit coupling brings. The real moments on neptunium and plutonium, and their order, may be quite different, or they may vanish.", "r²SCAN puts the filled 5f levels of neptunium and plutonium too high and the empty ones too low, so the real gap may be much wider than r²SCAN's, as it was by 1.5 to 2 eV in our tests of three dioxides.", "With spin–orbit coupling a gap in r²SCAN is usually too narrow, so it needn't be nearer the real one than the gap without.", "r²SCAN can choose the wrong magnetic order, or give one to a crystal that really has none."], "caution": "Some of these results are doubtful; see the notes after them.", "structure": {"cell": {"a": 8.632, "b": 8.663, "c": 8.663}, "sites": [["Rb", "8k", 0.25, 0.25, 0.25], ["Np", "2a", 0, 0, 0], ["Pu", "2b", 0, 0.5, 0.5], ["Pu", "2c", 0.5, 0.5, 0], ["Pu", "2d", 0.5, 0, 0.5], ["O", "4e", 0.2522, 0, 0], ["O", "4f", 0.2442, 0.5, 0], ["O", "4g", 0, 0.238, 0], ["O", "4h", 0, 0.2262, 0.5], ["O", "4i", 0, 0, 0.2315], ["O", "4j", 0.5, 0, 0.2308]], "relaxed_in": "r²SCAN", "starting_structure": "a calculated one from the Alexandria database"}, "values": {"electron_mass_mₑ": 6.0, "electron_masses_by_direction_mₑ": {"along c": 3.2, "along a": 5.8, "along b": "over 50"}, "electron_density_of_states_mass_mₑ": 5.5, "effective_density_of_conduction_states_at_300_K_per_cm3": 3.3e+20, "distance_to_the_next_conduction_band_of_its_spin_eV": 0.0, "hole_mass_mₑ": 3.9, "hole_masses_by_direction_mₑ": {"along a": 1.8, "along b": 5.8, "along c": 26}, "hole_density_of_states_mass_mₑ": 3.9, "effective_density_of_valence_states_at_300_K_per_cm3": 1.9e+20, "distance_to_the_next_valence_band_of_its_spin_eV": 0.08}, "ground_state": {"method": "r²SCAN", "program": "dft", "energy_above_hull_meV_per_atom": 49, "magnetic_order": "antiferromagnetic"}, "notes_on_the_results": {"notes": ["Electrons: 3.22 mₑ along c, 5.84 along a and 50 along b, with a harmonic mean of 5.98. Their density-of-states mass, with all bands and valleys, is 5.53 mₑ. At the edge's own wavevector, the next band of its spin lies 0.13 eV higher. Among the states within 0.1 eV of the edge, that vertical distance falls to zero.", "The gap of these bands, 0.74 eV, is well under HSE06's, 2.47, so their edges may be other states than the real ones, or have other shapes.", "The remaining notes are on the crystal's structure and ground state.", "The crystal's relaxation began in space group Im-3m with 20 atoms in the primitive cell, and didn't keep that symmetry.", "The ground state's band edges weren't searched for again with spin–orbit coupling, so its gap with that may be too wide."], "on_the_method": {"known_error": "We have no test on magnets or on bands as narrow as its electrons' and holes', whose masses depend strongly on the functional, and whose real carriers often hop as small polarons."}}, "run_times": {"this_property": ["r²SCAN single point with band energies, 7 runs (40 atoms, 54 k-points, spin-polarised): from 2.0 min (bands at 26 k-points) to 8.6 min (bands at 257 k-points) on 16 vCPUs (Intel Xeon), summing to 46 min.", "BoltzTraP2, band interpolation and Boltzmann transport (40 atoms, 22 bands, 405 irreducible k-points): 5 s on 4 vCPUs (AMD EPYC).", "Together these used 12 vCPU-hours."]}}